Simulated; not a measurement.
{"formula": "La2IrCu2", "space_group": "C2/m", "property": "orbital make-up of the electronic states", "method": {"name": "r²SCAN, with Löwdin's projections of the states", "program": "our DFT code", "known_error": "In our tests on 61 crystals, our DFT code and VASP agreed within 0.05 eV on a centre and 1 point on a share nine times in ten, but another choice of orbitals often changes a share by 10 to 60% of itself, and typically moves a centre by 0.1 eV, or by 0.3 for an early metal's d and 0.7 for a metal's p."}, "notes": ["Our DFT code projects the states on free atoms' orbitals, made orthogonal by Löwdin's method, and our own script averages over energy, so counts and shares are approximate.", "A shell's centre is the mean energy of the middle 80% of its filled states, over all its element's atoms, and its marks are the means around their 10% and 90% points. Its count includes its share of the bonds, so a formally empty shell has one too.", "Energies are from the Fermi level, and states are counted down to −12 eV, or −17 for La 5d. A shell may have gaps between its marks, so its centre is a mean and needn't be a level. Weight in a distant band can pull a mark far out, and the centre too.", "Densities of states are of both spins, and are converged to about 5%, except beside narrow peaks and in dips. Those at the Fermi level are averaged over about 0.1 eV, so beside a steep edge they take in its tail.", "The rest of the states lies in shells that aren't named, such as most elements' outer s, or in no orbital, as between the atoms. Most metals' empty p shells aren't projected on, so their neighbours' counts and shares take in part of that weight.", "The d shell of La is wide enough to take in part of the neighbours' states, so its weight in the filled states and at the Fermi level can be too high.", "The f shell of La is empty in the free atom, so its count is mixed in from other states, and its weight in the filled states and at the Fermi level depends much on the projection.", "These states are calculated without spin–orbit coupling, which would split Ir 5d."], "structure": {"cell": {"a": 10.829, "b": 4.092, "c": 11.612, "beta": 117.08}, "sites": [["La", "4i", 0.0663, 0, 0.363], ["La", "4i", 0.2071, 0, 0.1204], ["Ir", "4i", 0.2697, 0, 0.6928], ["Cu", "4i", 0.3804, 0, 0.418], ["Cu", "4i", 0.4925, 0, 0.1077]], "relaxed_in": "r²SCAN", "starting_structure": "a calculated one from the Alexandria database"}, "values": {"filled_shells": {"La 5d": {"electrons_per_atom": 2.2, "centre_eV": -2.31, "lower_mark_eV": -4.5, "upper_mark_eV": -0.2}, "La 4f": {"electrons_per_atom": 0.2, "centre_eV": -1.98, "lower_mark_eV": -3.8, "upper_mark_eV": -0.3}, "Ir 5d": {"electrons_per_atom": 8.1, "centre_eV": -2.48, "lower_mark_eV": -4.0, "upper_mark_eV": -1.2}, "Cu 3d": {"electrons_per_atom": 9.7, "centre_eV": -3.0, "lower_mark_eV": -3.8, "upper_mark_eV": -1.9}}, "states_at_the_fermi_level_per_eV_per_atom": 0.68, "mean_states_per_eV_per_atom_in_ranges_from_the_fermi_level": {"−1.5 to 0 eV": 0.64, "−0.3 to 0 eV": 0.74, "0 to 0.3 eV": 0.56, "0 to 1.5 eV": 0.81}, "shares_at_the_fermi_level_percent": {"La 5d": 56, "Ir 5d": 10, "Cu 3d": 6, "La 4f": 4, "the rest": 24}, "states_at_the_fermi_level_per_eV_per_atom_of_its_element": {"La 5d": 0.94, "La 4f": 0.073, "Ir 5d": 0.34, "Cu 3d": 0.1}}, "ground_state": {"method": "r²SCAN", "program": "our DFT code", "energy_above_hull_meV_per_atom": 49, "magnetic_order": "none"}, "notes_on_the_results": {"notes": ["Within 1.5 eV of the Fermi level the density of states, per eV and atom and averaged over about 0.1 eV, is highest (1.17) at +1.45 eV. Within 1.5 eV of the Fermi level it is lowest (0.35) at −0.65 eV."]}, "run_times": {"this_property": ["Our DFT code, r²SCAN single point with density of states (10 atoms, 10×10×10 k-mesh, 18×18×18 k-mesh for the density of states): 9.1 min on 16 vCPUs (AMD EPYC)."]}}